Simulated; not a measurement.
{"formula": "NaNi2O4", "space_group": "Pc", "property": "Bader charges", "method": {"name": "r²SCAN+U (U = 2.4 eV on Ni), with Bader's analysis of the density", "program": "our DFT code", "known_error": "In our tests on over 100 crystals, our DFT code's and VASP's mean charges of an element differed by 0.01 e in the median, and by about 0.3 e at most, in perchlorates, where our DFT code's match a calculation with all the electrons."}, "notes": ["Sites are numbered by element in the order of the structure's list, and are given only where an element's atoms differ by 0.05 e or more.", "A Bader charge is not an oxidation state: in a salt it's usually smaller, and in an alloy it also counts how the atoms share the space.", "Our own script averages the atoms' charges, and gives any maximum of the density on a bond between two like atoms of a non-metal or metalloid to those atoms.", "The remaining notes are on the crystal's structure and ground state.", "In our tests on oxides, the gap in r²SCAN with a U missed measured ones by 0.5 eV on average, and was about as often too wide as too narrow.", "r²SCAN+U can choose the wrong magnetic order, or give one to a crystal that really has none."], "caution": "The crystal's structure or ground state is in some doubt; see the notes after the results.", "values": {"mean_charges_e": {"Na": 0.9, "Ni": 1.49, "O": -0.97}, "charges_of_unlike_sites_e": {"Ni1": 1.44, "Ni2": 1.53, "Ni3": 1.53, "Ni4": 1.45, "O1": -0.99, "O2": -0.97, "O3": -0.96, "O4": -0.96, "O5": -0.99, "O6": -0.92, "O7": -0.94, "O8": -1.02}, "mean_basin_volumes_Å3": {"Na": 9.0, "Ni": 7.1, "O": 13.3}}, "structure": {"cell": {"a": 5.692, "b": 4.838, "c": 12.388, "beta": 115.68}, "sites": [["Na", "2a", 0, 0.0164, 0], ["Na", "2a", 0.5023, 0.3585, 0.4978], ["Ni", "2a", 0.2585, 0.006, 0.7507], ["Ni", "2a", 0.507, 0.5023, 0.7496], ["Ni", "2a", 0.7502, -0.0006, 0.2468], ["Ni", "2a", 0.9992, 0.4968, 0.2465], ["O", "2a", 0.0833, 0.1549, 0.3347], ["O", "2a", 0.1955, 0.3152, 0.1608], ["O", "2a", 0.3299, 0.3462, 0.8324], ["O", "2a", 0.4226, 0.1692, 0.6612], ["O", "2a", 0.6143, 0.1805, 0.3421], ["O", "2a", 0.6717, 0.3363, 0.1628], ["O", "2a", 0.8185, 0.3155, 0.8383], ["O", "2a", 0.8899, 0.1743, 0.6544]], "relaxed_in": "r²SCAN+U (U = 2.4 eV on Ni)", "starting_structure": "a calculated one from the Materials Project"}, "ground_state": {"method": "r²SCAN+U", "program": "our DFT code", "energy_above_hull_meV_per_atom": 8, "magnetic_order": "ferrimagnetic"}, "notes_on_the_results": {"notes": ["The remaining notes are on the crystal's structure and ground state.", "The crystal lies 8 meV per atom above another structure of this formula, one from our own calculations in space group P2_1/m.", "Its opposed Ni moments are equal, as in an antiferromagnet, and it counts as ferrimagnetic only because no symmetry relates their sites."]}, "run_times": {"this_property": ["Our DFT code, r²SCAN+U single point with Bader charges (28 atoms, 128 k-points, spin-polarised): 3.8 min on 16 vCPUs (Intel Xeon)."]}}